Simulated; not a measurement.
{"formula": "Y3CuO6", "space_group": "P-1", "property": "surface energy and band edges", "of": {"face": "(0 0 1)", "terminations": ["half a plane of O, with Cu at 0.75 Å beneath it as cut", "half a plane of O, with O at 0.57 Å and Y at 0.79 Å beneath it as cut"]}, "method": {"name": "r²SCAN on a slab, with HSE06 for the band edges that are marked so", "program": "dft", "known_error": "We haven't tested such a face's values against measurement."}, "notes": ["The surface stress is rough: in our test on one face of a metal, it went from 0.8 to 1.9 N/m with the mesh and the thickness.", "The cut leaves half of one plane on each side, and a face that ends in a whole plane can have very different values.", "The cut breaks 15.5 Y–O (2.35 to 2.99 Å) and 7.8 Cu–O (1.83 to 1.87 Å) bonds per nm², for the two new faces together.", "The slab's two sides differ, so its energy and stress are their means, and any pair of numbers is in the order of the terminations.", "The slab is bare and stoichiometric. A learned potential (PET-OMat) chose its cut and starting positions, from which r²SCAN relaxed it, with its middle held. A reconstruction may have been missed.", "The remaining notes are on the crystal's structure and ground state.", "In our tests on oxides and fluorides of Cu or Ag that is beyond divalent, the gap in r²SCAN was typically 45 to 65% narrower than HSE06's, which may itself be too wide."], "caution": "Some of these results are doubtful; see the notes after them.", "structure": {"cell": {"a": 3.579, "b": 5.394, "c": 6.826, "alpha": 91.11, "beta": 102.29, "gamma": 91.53}, "sites": [["Y", "1a", 0, 0, 0], ["Y", "2i", 0.3908, 0.468, 0.73], ["Cu", "1b", 0, 0, 0.5], ["O", "2i", 0.1236, 0.8049, 0.302], ["O", "2i", 0.1499, 0.2904, 0.388], ["O", "2i", 0.4798, 0.7428, 0.9788]], "relaxed_in": "r²SCAN", "starting_structure": "a calculated one from the Open Quantum Materials Database", "slab": {"atoms": 60, "thickness_A": 20.0, "surface_cell": {"a": 6.39, "b": 6.55, "gamma": 67.1}}}, "values": {"mean_surface_energy_J_per_m2": 1.46, "ionisation_energy_eV": null, "electron_affinity_eV": null, "mean_tensile_surface_stress_averaged_over_directions_N_per_m": -1.2, "outer_atoms_move_out_from_slab_middle_A": [{"O": -0.23}, {"O": -0.44}]}, "ground_state": {"method": "r²SCAN", "program": "dft", "energy_above_hull_meV_per_atom": 20, "magnetic_order": "none"}, "notes_on_the_results": {"notes": ["Once relaxed, the slab seems to have an electric field inside, which tilts its levels from one face to the other. So its levels are unreliable, and aren't given as values.", "Relaxing forms new Cu–O bonds of 1.80 Å in place of severed ones.", "It moves Cu atoms by up to 1.3 Å, so the values are of a face that has rearranged, and may no longer end as it was cut.", "The slab has no gap, because its faces have states of their own or charge passes between them. Moments or a larger reconstruction could open a gap and lower the energy."]}, "run_times": {"this_property": ["The learned potential PET-OMat, first guess at the structure, which DFT may not use (10 atoms): 10 s on 4 vCPUs (AMD EPYC).", "The learned potential PET-OMat, screening and relaxations of candidate slabs, 3 runs (at most 128 atoms): from 50 s (1 face) to 5.1 min (14 faces) on 16 vCPUs (Intel Xeon), summing to 6.9 min.", "r²SCAN relaxation in a fixed cell, 7 runs (cell with vacuum): from 18 s (40 atoms, 9 k-points, 5 steps) to 2.2 min (60 atoms, 36 k-points, 5 steps) on 16 vCPUs (AMD EPYC), summing to 5.8 min.", "r²SCAN single point, 10 runs: from 7 s (20 atoms, 4×4×4 k-mesh) to 3.0 min (60 atoms, 81 k-points, cell with vacuum) on 16 vCPUs (AMD EPYC), summing to 9.9 min.", "r²SCAN single point, 2 runs (40 atoms, 4 k-points, cell with vacuum): 20 to 21 s each on 4 vCPUs (AMD EPYC).", "r²SCAN single point, 2 runs (10 atoms, 108 k-points): 6 to 8 s each on 4 vCPUs (Intel Xeon 6975P-C).", "r²SCAN single point (20 atoms, 810 k-points): 48 s on 16 vCPUs (AMD EPYC).", "r²SCAN single point with band energies, 2 runs (60 atoms, 12 k-points, bands at 20 k-points, cell with vacuum): 40 to 51 s each on 16 vCPUs (AMD EPYC).", "r²SCAN single point with band energies, 2 runs (10 atoms, bands at 1 k-point): 7 s (64 k-points) and 11 s (128 k-points) on 4 vCPUs (AMD EPYC).", "HSE06 single point with band energies (10 atoms, 128 k-points, bands at 1 k-point): 29 s on 16 vCPUs (AMD EPYC).", "HSE06 single point, 3 runs (40 atoms, cell with vacuum): from 36 s (4 k-points) to 2.9 min (16 k-points) on 16 vCPUs (AMD EPYC), summing to 4.1 min.", "Together these used 8.0 vCPU-hours.", "These runs were for 3 cuts of its faces together."]}}